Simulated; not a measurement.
{"material": "amorphous Nb₅₉Ga₃₁La₁₀ oxide", "family": "optical oxide films and glasses", "design": {"base": "Nb", "second": "Ga", "second_percent": 31, "third": "La", "third_percent": 10, "fourth": null, "fourth_percent": 0}, "nominal_atomic_percent": {"Ga": 10.03, "La": 3.24, "Nb": 19.09, "O": 67.64}, "method": "The learned potential PET-MAD-S 1.6 cooled 6 melts of about 99 atoms (starting temperature 2900 to 3600 K) at 65 to 79 K/ps, with its pressure corrected to DFT's, to 45% of their starting temperature, and then to 300 K in a few ps. r²SCAN+rVV10 then relaxed each glass's atoms and volume at 0 K. Springs kept the hot anions from pairing. So fast a quench leaves more disorder than a real glass has, and the composition may really crystallise or unmix. VASP then calculated the cells in r²SCAN+rVV10 at one k-point, without spin. A cell counts as relaxed if no force is over 0.15 eV/Å. A learned potential proposes how the ions follow a strain or a field, and directions in which it slides are pinned. That can leave one cell's modulus a fifth too high. The moduli are Voigt's averages, an upper bound. Neighbours are counted within 1.32 times the cation's usual distance to its three nearest anions, and their means are over the cations. The mean bond length averages each kind of bond's median. The formation energy is from the elements' crystals and molecules, whose runs had their own cutoff and k-meshes, with no correction. The electrons' responses are plain r²SCAN's. The spectrum is of independent electrons on a finer mesh, with the empty bands raised by HSE06's shift. Tauc's line is fitted where α is 30,000 to 200,000 per cm, and no gap is given where it ends well below the cells' lowest transitions. The index is at 633 nm, from ε∞ in a finite field, with that spectrum's dispersion.", "check_against_measurements": {"summary": "Against measurements on dense films and bulk glasses of oxides and oxynitrides, this method's mean error, and its root-mean-square error in a change, were: density 1% low and 5% (45 cases); Young's modulus 18% low and 21% (29 cases); index 1% high and 3% (34 cases); dielectric constant κ 3% low and 37% (76 cases); Tauc gap 13% low and 23% (31 cases, and 1 with no value). Over amorphous materials of all sorts, they were 1% high and 2% for 50 bond lengths, and 1% high and 13% for 53 coordination numbers. No formation energy or thermal conductivity was compared.", "properties": {"density": {"bar": "met", "least_change_taken_as_resolved": "12%"}, "Young's modulus": {"bar": "missed, with an error in a change of 21% (23% among films), against a bar of 11% and 64% for predicting no change", "least_change_taken_as_resolved": "26%"}, "refractive index": {"bar": "missed, with an error in a change of 4.1% among films, against a bar of 3.5% and 19% for predicting no change", "least_change_taken_as_resolved": "7%"}, "dielectric constant κ": {"bar": "missed, with an error in a change of 37% (45% among films), against a bar of 15% and 90% for predicting no change", "least_change_taken_as_resolved": "57%"}, "Tauc gap": {"bar": "missed, with an error in a change of 23%, against a bar of 9% and 39% for predicting no change", "least_change_taken_as_resolved": "26%"}, "mean bond length": {"bar": "missed, with an error in a change of 2.7% among films, against a bar of 2% and 22% for predicting no change", "least_change_taken_as_resolved": "4%"}, "mean coordination number": {"bar": "missed, with an error in a change of 13% (15% among films), against a bar of 10% and 69% for predicting no change", "least_change_taken_as_resolved": "17%"}}}, "density_g_per_cm3": {"mean": 4.698, "standard_error": 0.084, "cells": 6}, "youngs_modulus_gpa": {"mean": 74.598, "standard_error": 7.139, "cells": 5}, "refractive_index": {"mean": 2.046, "standard_error": 0.023, "cells": 4}, "static_dielectric_constant": {"mean": 17.133, "standard_error": 1.112, "cells": 4}, "tauc_gap_ev": {"mean": 4.415, "standard_error": 0.047, "cells": 4}, "mean_coordination": {"mean": 5.427, "standard_error": 0.049, "cells": 6}, "mean_bond_length_angstrom": {"mean": 2.019, "standard_error": 0.008, "cells": 6}, "formation_energy_ev_per_atom": {"mean": -2.725, "standard_error": 0.008, "cells": 6}, "reuss_lower_bound_on_youngs_modulus_gpa": 66.265, "neighbours": {"Ga": {"O": {"number": 4.45, "median_distance_angstrom": 1.871}}, "La": {"O": {"number": 7.579, "median_distance_angstrom": 2.506}}, "Nb": {"O": {"number": 5.584, "median_distance_angstrom": 1.97}}, "O": {"Ga": {"number": 0.666, "median_distance_angstrom": 1.871}, "La": {"number": 0.359, "median_distance_angstrom": 2.506}, "Nb": {"number": 1.574, "median_distance_angstrom": 1.97}}}, "spectrum": {"note": "Near and below the gap it includes the defect states that so fast a quench leaves.", "photon_energy_ev": [3.4, 3.9, 4.4, 4.9, 5.4, 5.9, 6.4, 6.9, 7.4], "epsilon_2": [0.0, 0.001, 0.044, 0.562, 1.994, 3.668, 4.779, 5.013, 4.759]}, "notes_on_the_results": {"remarks": ["Cell 5 gave no elastic constants. They came out unstable, which this method's noise can cause.", "HSE06's highest filled and lowest empty levels at Γ, which may be a defect's, lie 4.33, 4.21, 4.19, 3.99 eV apart in the cells. It puts the six levels on each side of the gap 1.10 eV further apart, on average, than r²SCAN does.", "Tauc's line is fitted to the cells' mean r²SCAN spectrum of independent electrons, raised by that much, where α is 30,000 to 200,000 cm⁻¹. α first reaches 10,000 cm⁻¹ at 4.55 eV and 100,000 cm⁻¹ at 5.10 eV.", "The cells' own indices are 2.086, 2.023, 2.082, 1.990, and those cells' mean density is 4.701 g/cm³."]}, "run_times": ["melt and quench on the learned potential PET-MAD-S 1.6 (with VASP's single points, to correct its pressure), 6 runs (98 to 99 atoms): 7,814 to 10,681 s each on 4 vCPUs (AMD EPYC).", "r²SCAN+rVV10 relaxation in VASP, 6 runs (98 to 99 atoms): 792 to 5,470 s each on 16 vCPUs (AMD EPYC, Intel Xeon).", "r²SCAN response to a field in VASP, 4 runs (99 atoms): 2,125 to 4,527 s each on 16 vCPUs (AMD EPYC, Intel Xeon).", "r²SCAN response to a field in VASP (again, by damped steps, as the Born charges had missed their sum rule), 2 runs (99 atoms): 5,686 to 6,095 s each on 16 vCPUs (AMD EPYC).", "r²SCAN+rVV10 force constants in VASP, 4 runs (99 atoms): 1,266 to 1,693 s each on 16 vCPUs (AMD EPYC, Intel Xeon).", "r²SCAN+rVV10 elastic constants in VASP, 5 runs (99 atoms): 2,176 to 3,264 s each on 16 vCPUs (AMD EPYC, Intel Xeon).", "HSE06 levels in VASP, 4 runs (99 atoms): 354 to 417 s each on 16 vCPUs (AMD EPYC, Intel Xeon).", "r²SCAN optical spectrum in VASP, 4 runs (99 atoms): 974 to 1,708 s each on 16 vCPUs (AMD EPYC).", "r²SCAN+rVV10 elastic constants in VASP, with no result: 2,952 s on 16 vCPUs (Intel Xeon)."]}